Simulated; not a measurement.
{"formula": "CaFe2SnO6", "space_group": "R3", "property": "magnetic ground state among collinear orders", "method": {"name": "r²SCAN+U (U = 2.5 eV on Fe)", "program": "dft", "known_error": "On oxides and halides with a U in our tests, it told rightly whether a magnet has a net moment or is an antiferromagnet in 158 of 184, missed measured ordered moments by 0.3 μB on average, and gave an order to 10 of 11 that really have none. Its competing phases and elements may have used any of our builds. Put on one zero, their energies agreed within 0.13 meV per atom in nine of ten, but about one magnetic run in fifty ended in another state."}, "notes": ["The moments are spins alone, and a site's is that within a sphere whose radius is about 0.4 of its atom's shortest bond.", "A label such as Fe1 counts that element's sites, in the structure's order.", "The values with spin–orbit coupling rest on a further run, with no atom moved and the spins started along c. All the others leave it out.", "In our tests on oxides, the gap in r²SCAN with a U missed measured ones by 0.5 eV on average, and was about as often too wide as too narrow."], "caution": "Some of these results are doubtful; see the notes after them.", "values": {"magnetic_order": "ferrimagnetic", "kind_of_order_is_decided_in_this_method": true, "net_moment_μB_per_formula_unit": 0.0, "site_moments_μB": {"Fe1": 3.89, "Fe2": -3.94, "O1": -0.05, "O2": 0.05}, "with_spin_orbit": {"sizes_of_spin_moments_μB": {"Fe": 3.91}}, "without_it_on_the_same_k_points": {"sizes_of_spin_moments_μB": {"Fe": 3.91}}, "list_of_orders": [{"order": "the ground state's order (spins opposed in all of the Fe1–Fe2 pairs at 3.85 Å and all at 3.91 Å)", "energy_meV_per_magnetic_atom": -156}, {"order": "spins opposed in 2/3 of the Fe1–Fe2 pairs at 3.85 Å and 2/3 at 3.91 Å", "energy_meV_per_magnetic_atom": -109}, {"order": "spins opposed in none of the Fe1–Fe2 pairs at 3.85 Å and all at 3.91 Å", "energy_meV_per_magnetic_atom": -101}, {"order": "spins opposed in 1/3 of the Fe1–Fe2 pairs at 3.85 Å and 2/3 at 3.91 Å", "energy_meV_per_magnetic_atom": -90}, {"order": "parallel spins", "energy_meV_per_magnetic_atom": 0}]}, "structure": {"cell": {"a": 5.319, "c": 14.091}, "sites": [["Ca", "3a", 0, 0, 0], ["Fe", "3a", 0, 0, 0.2222], ["Fe", "3a", 0, 0, 0.7252], ["Sn", "3a", 0, 0, 0.5162], ["O", "9b", 0.0268, 0.3425, 0.7918], ["O", "9b", 0.0843, 0.7288, 0.2868]], "relaxed_in": "r²SCAN+U (U = 2.5 eV on Fe)", "starting_structure": "a calculated one from the Alexandria database"}, "ground_state": {"method": "r²SCAN+U", "program": "dft", "energy_above_hull_meV_per_atom": 44}, "notes_on_the_results": {"notes": ["By their coarse meshes of k-points, the list's energies can be several meV off.", "The crystal's relaxation began in space group P1 with 10 atoms in the primitive cell, and ended within 0.03 Å of the higher symmetry of space group R3.", "Its opposed Fe moments are equal, as in an antiferromagnet, and it counts as ferrimagnetic only because no symmetry relates their sites. Spins are opposed in all of the Fe1–Fe2 pairs at 3.84 Å and in all at 3.89 Å. The pairs that O bridges at over 140° are Fe–O–Fe at 3.89 Å (147°), all opposed.", "This is the lowest state found from nine collinear starts. The list's distances and energies, per Fe, are from rougher runs with fewer k-points, on the structure relaxed from parallel spins. With the two compared states relaxed and with the full k-points, this state lies 165 meV per Fe below parallel spins. The list leaves out further states, from −77 up."]}}